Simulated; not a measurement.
{"step": "Ti(N(CH3)2)3(NH3)(Cp)* → Ti(N(CH3)2)3(Cp)* + NH3*", "abbreviations": {"Cp": "cyclopentadienyl, C5H5"}, "face": "TiN(100)", "about": "Part of a network of reactions for the thermal atomic layer deposition of TiN on itself. The slab was cut from the crystal at rev-vdW-DF2's lattice (a = 4.230 Å), and is 6.4 Å thick, with its lowest 50% of atoms held and N and Ti outermost. In rev-vdW-DF2 it had the lowest surface energy of 6 endings with the film's own formula, of 6 low-index faces that aren't polar, each in its smallest cell. In rev-vdW-DF2's tests of this slab with Cl, CO and an adatom, a finer k-mesh than the energies' moved an energy of adsorption by up to 0.03 eV (1.4%), a wider cell (where the site was the same) by 0.010 eV (0.5%), and more held layers by 0.12 eV (6.2%), where the percentages are of those energies' mean size. Its low work function can bring the program's warning of density in the vacuum, but 7.5 Å more vacuum moved the energies of NH₃, NH₂ and Br by under 0.001 eV (0.1% of their binding). Vibrations are taken on a rigid slab, so by the reduced mass the stretch of a bond to one of its N, other than H's, can be a quarter or more too low.", "method": "Plane-wave PAW DFT in our DFT code. rev-vdW-DF2 made the structures and vibrations, from starts that learned potentials proposed, and r²SCAN+rVV10, optB88-vdW and RPBE are single points on those structures. optB88-vdW is close kin to rev-vdW-DF2, so their agreement shows little, and RPBE has no dispersion, so it binds large fragments too weakly. A star marks what is adsorbed. Each fragment is alone in its cell on a clean face, where a film that grows is crowded and rough. Energies are electronic, with no zero-point energy unless they say so. The slab is Ti60N60, with its lowest 60 atoms held, in a cell of 1.34 nm² by 27.5 Å, with a dipole correction. Its k-mesh is 2×2 shifted for structures and 2×2 shifted for energies, which are extrapolated from a Gaussian smearing of 0.2 eV. Each energy had a search for lower electronic states. rev-vdW-DF2's also tested for a magnet, and the other methods have spin only where it found one. Wavenumbers are with the slab held still, so by the reduced mass the stretch of a bond to one of its atoms is too low, by up to about half where that atom is much the lighter. Reactants and products are each at their lowest found, and apart, from runs that aren't among those timed here. For a metal complex that any cycle doses, a whole silane, H2, O2, O3 and N2O, that is only among the forms in which it lands from the gas. Atoms count as bonded within 1.22 times the sum of their covalent radii plus 0.1 Å, and hollows of different stacking aren't told apart.", "search": "The learned potential PET-MAD began 36 scans and 80 guesses with the bonds half made, and refined the lowest. Another learned potential climbed from 32 copies of the lowest tops. DFT tried 1 of the lowest paths, and a lower one may exist. Moves between sites and conformers are taken to be faster than the step. One calculator jumped between all these structures, which is the likely cause of any warning on its trajectory's energy.", "known_errors": ["Against 15 barriers of small molecules on Ru, Rh, Ir and NiAl, derived from measurements (three are those of functionals that match molecular beams, one of them RPBE), the mean absolute error was 0.41 eV (46% of the mean size) in rev-vdW-DF2, 0.50 (55%) in r²SCAN+rVV10, 0.35 (39%) in optB88-vdW and 0.16 (18%) in RPBE. On average rev-vdW-DF2 put the 7 from the gas 0.56 eV (77%) too low, the 5 splittings on the surface 0.29 eV (31%) too low and the 3 recombinations 0.28 eV (22%) too high. In rev-vdW-DF2, 29 differences between them of over 0.2 eV (0.87 on average) were 58% off, and 86% had the right sign. So rev-vdW-DF2 missed our pass mark (0.2 eV and 25%, with differences under 50% off and 85% right in sign). RPBE met it. Trends between faces are barely tested. No measured case had a halogen, a precursor or a large ligand, or was on Mo or a silicide.", "In all 26 whole reactions that were checked against tabulated enthalpies (of metal halides, carbonyls and RuO₄), all four methods put the way from the gaseous precursor to the film too far uphill, by a mean 1.6 to 1.9 eV a molecule (47% to 57% of the mean size). Their spread doesn't show this error, and how it's shared among the steps is unknown.", "A random 162 steps were searched again on PET-MAD alone, about three times as hard and from another seed. In rev-vdW-DF2 its top was over 0.1 eV lower (about 14% of a typical barrier) in 24, and that much higher in 11. Only 10 of the lower ones were converged saddles that lead to the products, and those were at most 0.5 eV lower.", "As a test of the program alone, VASP made r²SCAN+rVV10 single points on the same structures for 1099 steps of smaller fragments without spin. Its barriers differed from our DFT code's by a mean 0.004 eV (0.6% of their mean size), and by at most 0.03."], "outcome": "On the lowest proposed path DFT couldn't converge this step's saddle, so the barrier is only an estimate, which may be too high or too low. The top is no stationary point: DFT relaxed it with its reacting coordinates held where PET-MAD's path was highest, and with springs on any other bond within the adsorbate that was about to part. ", "reaction_energy_eV": {"rev-vdW-DF2": -0.24, "r²SCAN+rVV10": -0.38, "optB88-vdW": -0.26, "RPBE": -0.4, "range": "0.16 eV, 50% of their mean size (0.14 eV without RPBE)", "signs": "agree"}, "in_rev-vdW-DF2": {"apart": {"Ti(N(CH3)2)3(NH3)(Cp)*": "Ti to 1 N and 4 Ti; N to 1 Ti (×3)", "Ti(N(CH3)2)3(Cp)*": "Ti to 1 Ti; N to 1 Ti (×3)", "NH3*": "N to 1 Ti"}, "at_the_top": {"bonds_to_the_slab_Å": {"Ti1–N(s)": [2.13], "Ti1–Ti(s)": [2.87, 3.07, 3.21], "N6–Ti(s)": [2.26], "N15–Ti(s)": [2.13], "N24–Ti(s)": [2.2], "N39–Ti(s)": [2.59]}, "own_bonds_Å": {"Ti1–N6": 2.07, "C2–N6": 1.47, "N6–C7": 1.47, "Ti1–N15": 2.49, "C11–N15": 1.46, "N15–C16": 1.47, "Ti1–N24": 2.21, "C20–N24": 1.47, "N24–C25": 1.47, "C29–C31": 1.4, "C31–C33": 1.41, "Ti1–C35": 2.55, "C33–C35": 1.41, "Ti1–C37": 2.36, "C29–C37": 1.43, "C35–C37": 1.43}, "bader_charge_e": -0.69, "bader_charges_e": {"Ti1": 1.73, "C2": 0.29, "N6": -1.14, "C7": 0.29, "C11": 0.33, "N15": -1.12, "C16": 0.32, "C20": 0.31, "N24": -1.15, "C25": 0.31, "C29": -0.11, "C31": -0.07, "C33": -0.06, "C35": -0.16, "C37": -0.25, "N39": -1.06}, "work_function_eV": {"clean": 3.18, "with_it": 3.54}, "d_band_centre_of_the_bonded_atoms_when_clean_eV": 0.79, "moment_of_the_cell_μB": 0.48, "largest_move_of_a_slab_atom_Å": 0.25, "wavenumbers_cm-1": "52 67 70 81 95 100 106 128 132 136 146 162 165 177 195 201 213 218 223 231 236 251 258 263 267 271 277 292 305 317 328 358 368 374 428 438 462 476 514 525 552 565 598 605 688 705 723 789 818 839 862 899 902 910 994 997 1000 1003 1014 1047 1051 1054 1057 1059 1075 1081 1085 1099 1102 1109 1128 1176 1179 1185 1189 1243 1340 1351 1354 1359 1366 1383 1387 1392 1409 1411 1412 1420 1421 1427 1436 1437 1439 1445 1448 1452 1465 1490 1587 1599 2741 2760 2803 2840 2851 2879 2887 2888 2900 2902 2926 2943 2949 2991 3056 3097 3108 3121 3133 3138 3140 3154 3177 3207 3372 3418"}}, "notes": ["Ti(N(CH3)2)3(Cp)* is taken as it lands from the gas, with no full bond from its Ti to the slab. A form with one may be much lower, and may be the one in which it lands on another face.", "Whatever has over nine atoms other than H is in a wider cell than the rest. Each energy is taken against its own cell's clean slab."], "run_times": ["a search for a fragment's poses with the learned potential PET-MAD (162 atoms): 2,398 s on 16 vCPUs (AMD EPYC).", "a search for a step's saddles with the learned potential PET-MAD (162 atoms): 6,850 s on 16 vCPUs (AMD EPYC).", "rev-vdW-DF2 search for a saddle and its ends in our DFT code, with the learned potential PET-MAD choosing the steps (162 atoms): 11,564 s on 16 vCPUs (AMD EPYC).", "rev-vdW-DF2 relaxation of a slab in our DFT code (120 atoms): 53 s on 16 vCPUs (AMD EPYC).", "rev-vdW-DF2 single point on a slab in our DFT code, with a search for lower electronic states, 3 runs (120 to 162 atoms): 42 to 1,862 s each on 16 vCPUs (AMD EPYC, Intel Xeon).", "r²SCAN+rVV10 single point on a slab in our DFT code, with a search for lower electronic states, 2 runs (120 to 162 atoms): 413 to 718 s each on 16 vCPUs (AMD EPYC, Intel Xeon).", "optB88-vdW single point on a slab in our DFT code, with a search for lower electronic states, 2 runs (120 to 162 atoms): 58 to 565 s each on 16 vCPUs (AMD EPYC, Intel Xeon).", "RPBE single point on a slab in our DFT code, with a search for lower electronic states, 2 runs (120 to 162 atoms): 42 to 346 s each on 16 vCPUs (AMD EPYC).", "searches for saddles and their ends with a learned potential, and not DFT (162 atoms): 63 s on one shared H100.", "rev-vdW-DF2 force constants of an adsorbate by finite differences in our DFT code, 7 runs (162 atoms): 1,559 to 3,812 s each on 16 vCPUs (AMD EPYC, Intel Xeon)."]}